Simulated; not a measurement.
{"formula": "UB2", "space_group": "P6/mmm", "property": "relaxed structure and ground state", "method": {"name": "PBE", "program": "dft", "in_general": "The crystal is relaxed with density functional theory in a plane-wave PAW code, using PBE, a GGA functional, with spin. DFT starts from a learned potential's guess (PET-MAD or PET-OMat) where that lies near the starting structure, and from the starting structure too where the guess goes far. A few collinear magnetic orders are tried wherever a moment survives, and the relaxation keeps the starting symmetry unless such an order lowers it. All this is at 0 K, for perfectly ordered crystals, without zero-point energy, spin–orbit coupling, a Hubbard U or long-range dispersion forces.", "caveats": ["Spin–orbit coupling, which is left out, splits the 5f bands of uranium, and DFT can miss strong correlation in them, so the real states at the Fermi level may be quite different."]}, "notes": ["Uranium has no stable isotope, so this crystal is radioactive."], "structure": {"cell": {"a": 3.085, "c": 4.019}, "sites": [["U", "1a", 0, 0, 0], ["B", "2d", "1/3", "2/3", 0.5]], "relaxed_in": "PBE", "starting_structure": "a measured one from the Crystallography Open Database", "before_relaxation": {"space_group": "P6/mmm", "cell": {"a": 3.13, "c": 3.989}, "sites": [["U", "1a", 0, 0, 0], ["B", "2d", "1/3", "2/3", 0.5]]}}, "values": {"volume_Å3_per_atom": 11.04, "density_g_per_cm3": 13.02, "formation_energy_eV_per_atom": -0.587, "band_gap_eV": 0.0, "magnetic_order": "none"}, "measured": ["Measured at an unlisted temperature: a = 3.130 Å and c = 3.989 Å (Toth et al., Monatshefte für Chemie - Chemical Monthly, 1961; COD 1510847). The relaxed volume is 2.1% smaller."], "notes_on_the_results": {"notes": ["Relaxed UB₂: space group P6/mmm, 3 atoms in the primitive cell, 11.04 Å³ per atom, 13.02 g/cm³", "Neighbours: U has 12 B at 2.69 Å and 6 U at 3.08 Å. B has 3 B at 1.78 Å and 6 U at 2.69 Å.", "Formation energy: −0.587 eV per atom, from α-U (space group Cmcm) and α-rhombohedral B (space group R-3m).", "Magnetism: no moments. No lower state came from starting with parallel or opposed spins.", "Band gap (PBE): none, so it is a metal. The density of states at the Fermi level, averaged over about 0.1 eV, is 0.83 per eV per atom. Spin–orbit coupling, which is left out, splits the 5f bands of uranium, and DFT can miss strong correlation in them, so the real states at the Fermi level may be quite different."]}, "run_times": {"this_calculation": ["PBE single point, 10 runs: from 1 s (3 atoms, 1,296 k-points, light settings) to 9 s (6 atoms, 864 k-points, spin-polarised, light settings) on 4 vCPUs (AMD EPYC), summing to 38 s.", "PBE relaxation, 2 runs (3 atoms, 5 steps): 6 s (1,296 k-points) and 13 s (8,228 k-points) on 4 vCPUs (AMD EPYC).", "PBE single point with band energies (3 atoms, 1,690 k-points, bands at 444 k-points): 3 s on 4 vCPUs (AMD EPYC).", "Together these used 4.0 vCPU-minutes."]}}